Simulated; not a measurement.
{"formula": "Y3Ir7B2", "space_group": "R-3m", "property": "Mössbauer parameters", "of": {"nucleus": "193Ir"}, "method": {"name": "r²SCAN", "program": "dft", "known_error": "These runs use's own PAW data, which differ from the ground state's."}, "notes": ["Spin–orbit coupling is left out, which can move the gradients at and beside Ir. In our tests it moved some heavy elements' by next to nothing, and Bi's in Bi₂Se₃ by over half."], "values": {"sites": {"Ir1": {"isomer_shift_mm_per_s": 0.91, "quadrupole_splitting_mm_per_s": -3.83, "Vzz_1e21_V_per_m2": -24.8, "asymmetry": 0, "Vzz_axis": "along c"}, "Ir2": {"isomer_shift_mm_per_s": 0.55, "quadrupole_splitting_mm_per_s": -3.22, "Vzz_1e21_V_per_m2": -20.8, "asymmetry": 0.17, "Vzz_axis": "at 48° to its shortest bond (to B)"}}, "mean_isomer_shift_mm_per_s": 0.6}, "structure": {"cell": {"a": 5.386, "c": 22.487}, "sites": [["Y", "3a", 0, 0, 0], ["Y", "6c", 0, 0, 0.1436], ["Ir", "3b", 0, 0, 0.5], ["Ir", "18h", 0.1665, 0.8335, 0.4026], ["B", "6c", 0, 0, 0.3352]], "relaxed_in": "r²SCAN", "starting_structure": "a calculated one from the Alexandria database"}, "ground_state": {"method": "r²SCAN", "program": "dft", "energy_above_hull_meV_per_atom": 32, "magnetic_order": "none"}, "notes_on_the_results": {"notes": ["The parameters are for atoms at rest. Velocities are for the γ ray of 73 keV. The splitting has the sign of eQVzz, for the ground level's tabulated quadrupole moment Q of +751 mb (Stone, IAEA, INDC(NDS)-0833, 2021). A site's number counts its element's sites in the structure's order.", "By Löwdin's projections in the DFT code, Ir1's d orbitals hold 7.89 electrons, and dxy + dx²−y² − (dxz + dyz)/2 − dz² is +0.18, with z along the axis of Vzz; Ir2's d orbitals hold 7.93 electrons, and dxy + dx²−y² − (dxz + dyz)/2 − dz² is +0.25, with z along the axis of Vzz. These counts move charge from anions to cations, so they compare only between sites with like neighbours, and to about 0.03 electron. A positive imbalance makes Vzz more positive, but uneven p orbitals, which aren't counted, often outweigh it.", "The isomer shift is against Ir metal, from the density at the nucleus by a straight line that is fitted to the measured shifts of 7 sites. So few sites make the known error itself unsure, and five of them are complex ions, which we calculated in salts of our own choice."]}, "run_times": {"this_property": ["r²SCAN single point with electric field gradients (12 atoms, 1,323 k-points): 37 s on 4 vCPUs (Intel Xeon).", "r²SCAN single point with electric field gradients on a coarser k-mesh as a check (12 atoms, 500 k-points): 64 s on 4 vCPUs (Intel Xeon).", "r²SCAN single point (12 atoms, 500 k-points): 27 s on 4 vCPUs (AMD EPYC).", "Together these used 8.5 vCPU-minutes."]}}